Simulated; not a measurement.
{"formula": "Zr5Sn2Si2", "space_group": "Cmce", "property": "electric field gradients and quadrupole couplings", "method": {"name": "r²SCAN", "program": "dft", "known_error": "In our tests on 74 crystals, 83 quadrupole couplings of various elements lay typically 10% from the measured ones, and within 25% four times in five, though small ones can be far off."}, "notes": ["The gradients are for atoms at rest. Vzz is the tensor's principal value of largest size. A coupling is the size of eQVzz/h, for the isotope's tabulated quadrupole moment Q (Stone, IAEA, INDC(NDS)-0833, 2021). A site's number counts its element's sites in the structure's order.", "Spin–orbit coupling is left out, which can move the gradients at and beside Sn. In our tests it moved some heavy elements' by next to nothing, and Bi's in Bi₂Se₃ by over half."], "caution": "Some of these results are doubtful; see the notes after them.", "values": {"sites": {"Zr1": {"Vzz_1e21_V_per_m2": 3.4, "asymmetry": 0.37, "Vzz_axis": "along a (towards a neighbouring Sn)", "isotope": "91Zr", "quadrupole_coupling_size_MHz": 14.5, "highest_NQR_line_MHz": 4.23}, "Zr2": {"Vzz_1e21_V_per_m2": 3.51, "asymmetry": 0.49, "Vzz_axis": "towards a neighbouring Si", "isotope": "91Zr", "quadrupole_coupling_size_MHz": 14.9, "highest_NQR_line_MHz": 4.29}, "Sn": {"Vzz_1e21_V_per_m2": 15.9, "asymmetry": 0.4}, "Si": {"Vzz_1e21_V_per_m2": 2.45, "asymmetry": 0.21}}}, "structure": {"cell": {"a": 14.348, "b": 7.302, "c": 7.202}, "sites": [["Zr", "4a", 0, 0, 0], ["Zr", "16g", 0.1228, 0.1708, 0.3277], ["Sn", "8d", 0.2137, 0, 0], ["Si", "8f", 0, 0.1227, 0.6227]], "relaxed_in": "r²SCAN", "starting_structure": "a calculated one from the Alexandria database"}, "ground_state": {"method": "r²SCAN", "program": "dft", "energy_above_hull_meV_per_atom": 64, "magnetic_order": "none"}, "notes_on_the_results": {"notes": ["At Sn and Si, a coarser mesh of k-points may change the gradient by up to a quarter, or by 0.04 × 10²¹ V/m² where it is small."]}, "run_times": {"this_property": ["r²SCAN single point with electric field gradients, 2 runs (18 atoms): 14 s (256 k-points) and 19 s (560 k-points) on 16 vCPUs (AMD EPYC)."]}}